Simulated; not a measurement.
{"formula": "AgAlS2", "space_group": "I-42d", "property": "pair of antisites", "of": {"defect": "Ag and Al on each other's sites", "charge": 0}, "method": {"name": "r²SCAN supercell, relaxed in a fixed cell", "program": "dft", "known_error": "It wasn't checked against measurement; in seven tests a larger cell changed it by up to 0.34 eV, and may change it by more where the two atoms aren't neighbours or leave their sites."}, "notes": ["Two nearby atoms of unlike elements, from among Ag and Al, were exchanged in a supercell of 64 atoms that repeats every 11.5 Å, and all atoms were relaxed in the fixed cell.", "Only the neutral defect was calculated, though in a crystal with a gap a charged one may cost less.", "The remaining notes are on the crystal's structure and ground state.", "r²SCAN puts Cu's and Ag's filled d levels too high, so such a compound's gap is typically 0.6 to 1.1 eV too narrow, and can close."], "values": {"energy_to_exchange_two_nearby_atoms_eV": 2.16}, "structure": {"cell": {"a": 5.731, "c": 10.342}, "sites": [["Ag", "4a", 0, 0, 0], ["Al", "4b", 0, 0, 0.5], ["S", "8d", 0.2952, 0.25, 0.125]], "relaxed_in": "r²SCAN", "starting_structure": "a measured one from the Crystallography Open Database"}, "ground_state": {"method": "r²SCAN", "program": "dft", "energy_above_hull_meV_per_atom": 0, "magnetic_order": "none"}, "notes_on_the_results": {"notes": ["The cheapest pair is Ag–Al (4.05 Å), whose exchange takes 2.16 eV.", "The mean distance to the atoms that were nearest to each site goes from 2.57 to 2.31 Å with Al on Ag's site and from 2.26 to 2.50 Å with Ag on Al's site.", "The crystal's gap in r²SCAN is 2.51 eV, and the swap leaves 4.0 electrons in it, about 0.6 eV above the valence band. Further filled levels lie up to about 0.2 eV above the valence band.", "A learned potential (PET-OMat) gave DFT its first guesses, and found no other low minimum by pushing the atoms around this pair, leaving aside any in which it goes back. Also relaxed: Ag–Al (3.86 Å), 0.10 eV higher."]}, "run_times": {"this_property": ["The learned potential PET-OMat, relaxations of a supercell with an antisite pair (64 atoms, 2 defect positions): 34 s on 16 vCPUs (Intel Xeon).", "r²SCAN relaxation in a fixed cell, 3 runs (64 atoms, 9 k-points): from 87 s (4 steps) to 3.8 min (5 steps) on 16 vCPUs (AMD EPYC), summing to 8.7 min.", "r²SCAN single point, 7 runs (64 atoms): from 32 s (16 k-points) to 4.5 min (9 k-points, spin-polarised) on 16 vCPUs (AMD EPYC), summing to 11 min.", "r²SCAN single point, 2 runs (8 atoms): 2 s (72 k-points) and 3 s (128 k-points) on 4 vCPUs (AMD EPYC).", "Together these used 5.4 vCPU-hours.", "Its runs, timed or not, include those on the perfect crystal."]}}